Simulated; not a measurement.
{"formula": "SiP2Se6", "space_group": "R3", "property": "refractive index and optical absorption", "method": {"name": "r²SCAN+rVV10 by independent particles, moved to HSE06's gap, without excitons, local fields, phonons or spin–orbit coupling", "program": "dft", "known_error": "In our tests on 54 crystals with direct gaps over 1.2 eV, it missed the refractive index measured below the gap by 3% on average, while Abbe numbers were about a quarter too high, and absorption near the edge was often only half the measured."}, "notes": ["Local fields would lower the index and the absorption most for light polarised perpendicular to its layers. In our tests on four layered semiconductors, that index less the one within the layers was 0.2 to 0.6 too high, so a large birefringence may be half the real one, and a small one many times too small or of the wrong sign.", "The onsets share the error of HSE06's gap. In our tests on 150 semiconductors to which it gave 1 to 4 eV, HSE06 missed the measured gap by 0.3 eV on average, and was up to about 1 eV too narrow in ionic ones.", "The remaining notes are on the crystal's structure and ground state.", "The gap in r²SCAN+rVV10 is typically 20 to 30% too narrow, by our tests."], "caution": "Some of these results are doubtful; see the notes after them.", "structure": {"cell": {"a": 6.192, "c": 19.781}, "sites": [["Si", "3a", 0, 0, 0], ["P", "3a", 0, 0, 0.2768], ["P", "3a", 0, 0, 0.3874], ["Se", "9b", 0.0062, 0.3055, 0.0821], ["Se", "9b", 0.0055, 0.703, 0.9169]], "relaxed_in": "r²SCAN+rVV10", "starting_structure": "a calculated one from the Alexandria database"}, "values": {"refractive_index_at_long_wavelengths": 2.94, "electronic_permittivity": 8.65, "refractive_index_at_589_nm": 3.48, "refractive_index_at_589_nm_by_polarisation": {"across c": 3.78, "along c": 2.79}, "birefringence_at_long_wavelengths": 0.619, "birefringence_at_589_nm": 0.985, "abbe_number": null, "onset_of_direct_absorption_at_1_per_μm_eV": 2.0, "onset_above_band_gap_eV": 0.22, "onset_of_direct_absorption_at_10_per_μm_eV": 2.36, "direct_absorption_at_589_nm_per_μm": 2.0, "efficiency_of_an_ideal_solar_cell_0.5_μm_thick_by_direct_absorption_percent": 20.7}, "ground_state": {"method": "r²SCAN+rVV10", "program": "dft", "energy_above_hull_meV_per_atom": 12, "magnetic_order": "none"}, "notes_on_the_results": {"notes": ["Every transition is moved up by 0.45 eV, which makes the least direct gap 1.86 eV, as in HSE06. The band gap in HSE06 is 1.78 eV, and without phonons nothing is absorbed between the two.", "The transition across r²SCAN+rVV10's least direct gap, at Γ, is weak: its Kane energy 2|p|²/m is 0.51 eV, as a mean over polarisations (0.77 across c and 0.00 along c). That is summed over the 2 transitions within about 0.03 eV of the lowest. The first transition at that point whose mean Kane energy is 1 eV or more lies 0.14 eV higher.", "Some polarisation reaches 1 per μm at 1.96 eV, and at 2.18 eV all of them do, a spread of 0.22 eV. By axis, it is first reached at 1.96 eV across c and 2.18 eV along c.", "Up to 9 eV, the mean ε₂, smoothed, has peaks of 10 at 3.6 eV, 14 at 4.7 eV and 9.8 at 6.4 eV.", "Light of 589 nm lies above the direct gap, so the index there is the real part of a complex one, which we haven't tested and which can change fast with the wavelength. The mean index rises by 0.1555 from 656 to 486 nm, for an Abbe number of 16.0, which doesn't count, since the crystal absorbs at or near those wavelengths.", "Sunlight (AM1.5G) offers 20.3 mA/cm² above the band gap of 1.78 eV, of which a film 500 nm thick on a mirror, with no reflection at its front, absorbs 15.3 by direct transitions. With only the radiative loss of a perfect absorber with that gap, a film's efficiency would be 20.7%."]}, "run_times": {"this_property": ["HSE06 single point with band energies (9 atoms, 81 k-points, bands at 7 k-points): 39 s on 16 vCPUs (AMD EPYC).", "r²SCAN+rVV10 single point with independent-particle optics, 2 runs (9 atoms, 81 k-points): 39 s (1 k-point for the optics, 14 empty bands) and 4.9 min (41 empty bands) on 4 vCPUs (AMD EPYC).", "Together these used 33 vCPU-minutes."]}}